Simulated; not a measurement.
{"material": "amorphous Nb₂₁Bi₆Te₇₃ oxide", "family": "optical oxide films and glasses", "design": {"base": "Te", "second": "Bi", "second_percent": 6, "third": "Nb", "third_percent": 21, "fourth": null, "fourth_percent": 0}, "nominal_atomic_percent": {"Bi": 1.95, "Nb": 6.83, "O": 67.48, "Te": 23.74}, "method": "The learned potential PET-MAD-S 1.6 cooled 6 melts of about 100 atoms (starting temperature 2700 to 3100 K) at 60 to 67 K/ps, with its pressure corrected to DFT's, to 45% of their starting temperature, and then to 300 K in a few ps. r²SCAN+rVV10 then relaxed each glass's atoms and volume at 0 K. Springs kept the hot anions from pairing. So fast a quench leaves more disorder than a real glass has, and the composition may really crystallise or unmix. VASP then calculated the cells in r²SCAN+rVV10 at one k-point, without spin. A cell counts as relaxed if no force is over 0.15 eV/Å. A learned potential proposes how the ions follow a strain or a field, and directions in which it slides are pinned. That can leave one cell's modulus a fifth too high. The moduli are Voigt's averages, an upper bound. Neighbours are counted within 1.32 times the cation's usual distance to its three nearest anions, and their means are over the cations. The mean bond length averages each kind of bond's median. The formation energy is from the elements' crystals and molecules, whose runs had their own cutoff and k-meshes, with no correction. The electrons' responses are plain r²SCAN's. The spectrum is of independent electrons on a finer mesh, with the empty bands raised by HSE06's shift. Tauc's line is fitted where α is 30,000 to 200,000 per cm, and no gap is given where it ends well below the cells' lowest transitions. The index is at 633 nm, from ε∞ in a finite field, with that spectrum's dispersion.", "check_against_measurements": {"summary": "Against measurements on dense films and bulk glasses of oxides and oxynitrides, this method's mean error, and its root-mean-square error in a change, were: density 1% low and 5% (45 cases); Young's modulus 18% low and 21% (29 cases); index 1% high and 3% (34 cases); dielectric constant κ 3% low and 37% (76 cases); Tauc gap 13% low and 23% (31 cases, and 1 with no value). Over amorphous materials of all sorts, they were 1% high and 2% for 50 bond lengths, and 1% high and 13% for 53 coordination numbers. No formation energy or thermal conductivity was compared.", "properties": {"density": {"bar": "met", "least_change_taken_as_resolved": "12%"}, "Young's modulus": {"bar": "missed, with an error in a change of 21% (23% among films), against a bar of 11% and 64% for predicting no change", "least_change_taken_as_resolved": "26%"}, "refractive index": {"bar": "missed, with an error in a change of 4.1% among films, against a bar of 3.5% and 19% for predicting no change", "least_change_taken_as_resolved": "7%"}, "dielectric constant κ": {"bar": "missed, with an error in a change of 37% (45% among films), against a bar of 15% and 90% for predicting no change", "least_change_taken_as_resolved": "57%"}, "Tauc gap": {"bar": "missed, with an error in a change of 23%, against a bar of 9% and 39% for predicting no change", "least_change_taken_as_resolved": "26%"}, "mean bond length": {"bar": "missed, with an error in a change of 2.7% among films, against a bar of 2% and 22% for predicting no change", "least_change_taken_as_resolved": "4%"}, "mean coordination number": {"bar": "missed, with an error in a change of 13% (15% among films), against a bar of 10% and 69% for predicting no change", "least_change_taken_as_resolved": "17%"}}}, "density_g_per_cm3": {"mean": 5.521, "standard_error": 0.049, "cells": 6}, "youngs_modulus_gpa": {"mean": 51.551, "standard_error": 2.503, "cells": 6}, "refractive_index": {"mean": 2.211, "standard_error": 0.014, "cells": 4}, "static_dielectric_constant": {"mean": 26.639, "standard_error": 2.571, "cells": 4}, "tauc_gap_ev": {"mean": 3.565, "standard_error": 0.049, "cells": 4}, "mean_coordination": {"mean": 4.495, "standard_error": 0.027, "cells": 6}, "mean_bond_length_angstrom": {"mean": 1.993, "standard_error": 0.005, "cells": 6}, "formation_energy_ev_per_atom": {"mean": -1.538, "standard_error": 0.019, "cells": 6}, "reuss_lower_bound_on_youngs_modulus_gpa": 46.947, "neighbours": {"Bi": {"O": {"number": 6.455, "median_distance_angstrom": 2.363}}, "Nb": {"O": {"number": 5.902, "median_distance_angstrom": 1.99}}, "O": {"Bi": {"number": 0.176, "median_distance_angstrom": 2.363}, "Nb": {"number": 0.6, "median_distance_angstrom": 1.99}, "Te": {"number": 1.387, "median_distance_angstrom": 1.947}}, "Te": {"O": {"number": 3.937, "median_distance_angstrom": 1.947}}}, "spectrum": {"note": "Near and below the gap it includes the defect states that so fast a quench leaves.", "photon_energy_ev": [2.6, 3.1, 3.6, 4.1, 4.6, 5.1, 5.6, 6.1, 6.6], "epsilon_2": [0.0, 0.0, 0.016, 0.702, 2.209, 3.69, 5.166, 5.865, 6.0]}, "notes_on_the_results": {"remarks": ["HSE06's highest filled and lowest empty levels at Γ, which may be a defect's, lie 3.61, 3.78, 3.81, 3.59 eV apart in the cells. It puts the six levels on each side of the gap 0.89 eV further apart, on average, than r²SCAN does.", "Tauc's line is fitted to the cells' mean r²SCAN spectrum of independent electrons, raised by that much, where α is 30,000 to 200,000 cm⁻¹. α first reaches 10,000 cm⁻¹ at 3.80 eV and 100,000 cm⁻¹ at 4.35 eV.", "The cells' own indices are 2.245, 2.210, 2.177, 2.211, and those cells' mean density is 5.517 g/cm³."]}, "run_times": ["melt and quench on the learned potential PET-MAD-S 1.6 (with VASP's single points, to correct its pressure), 6 runs (98 to 102 atoms): 4,016 to 4,858 s each on 4 vCPUs (Intel Xeon).", "r²SCAN+rVV10 relaxation in VASP, 6 runs (98 to 102 atoms): 538 to 2,658 s each on 16 vCPUs (AMD EPYC).", "r²SCAN response to a field in VASP, 4 runs (98 to 102 atoms): 2,213 to 3,936 s each on 16 vCPUs (AMD EPYC).", "r²SCAN+rVV10 force constants in VASP, 4 runs (98 to 102 atoms): 483 to 902 s each on 16 vCPUs (AMD EPYC).", "r²SCAN+rVV10 elastic constants in VASP, 6 runs (98 to 102 atoms): 678 to 3,002 s each on 16 vCPUs (AMD EPYC).", "HSE06 levels in VASP, 4 runs (98 to 102 atoms): 234 to 333 s each on 16 vCPUs (AMD EPYC).", "r²SCAN optical spectrum in VASP, 4 runs (98 to 102 atoms): 842 to 1,500 s each on 16 vCPUs (AMD EPYC).", "r²SCAN response to a field in VASP (again, by damped steps, as the Born charges had missed their sum rule) (102 atoms): 6,031 s on 16 vCPUs (AMD EPYC)."]}